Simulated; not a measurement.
{"formula": "CdPtRh2O6", "space_group": "Cmmm", "property": "magnetic moments under pressure", "method": {"name": "r²SCAN, from cells of slightly less and more volume with the shape and atoms relaxed, at 0 K", "program": "dft", "known_error": "In our tests of r²SCAN on three strongly magnetic metals, the net moment's fall with pressure was within 12% of the measured one in two of them, but three times too small in YFe₂, and in 29 crystals whose d ln m/d ln V was 1 or more, another meta-GGA found no magnetic order in half, and typically differed by a factor of two in the rest."}, "notes": ["The values leave out spin–orbit coupling.", "The remaining notes are on the crystal's structure and ground state.", "Without a U, r²SCAN can turn an insulating oxide or halide with moments into a metal.", "The magnetic orders were compared without spin–orbit coupling, which is strong on Rh, and can change which is lowest.", "r²SCAN can give a metal moments that are too large, or that the real one lacks, and can choose the wrong order."], "values": {"log_moment_slope_with_log_volume": 1.72, "hydrostatic_bulk_modulus_GPa": 208}, "structure": {"cell": {"a": 7.185, "b": 10.237, "c": 3.112}, "sites": [["Cd", "2a", 0, 0, 0], ["Pt", "2b", 0.5, 0, 0], ["Rh", "4f", 0.25, 0.25, 0.5], ["O", "4j", 0, 0.1673, 0.5], ["O", "8p", 0.1988, 0.3688, 0]], "relaxed_in": "r²SCAN", "starting_structure": "a calculated one, made by putting other elements into a structure from the Materials Project or the Crystallography Open Database and relaxing it with the learned potential PET-OMat"}, "ground_state": {"method": "r²SCAN", "program": "dft", "energy_above_hull_meV_per_atom": 0, "magnetic_order": "ferromagnetic"}, "notes_on_the_results": {"notes": ["With 2% less and more volume (steps of 0.02 in ln V), and the shape and atoms relaxed, in the same magnetic order, the pressure changes by +4.32 and −3.99 GPa, which is a bulk modulus of 208 GPa. Each 1% of volume changes a by 0.28%, b by 0.19% and c by 0.53%.", "The integral of the spin density's size, which is 0.17 μB per atom, changes by −3.29% when squeezed and by +3.60% when stretched, so d ln m/d ln V is 1.72. The net moment changes by −0.023 and +0.028 μB per formula unit."]}, "run_times": {"this_property": ["r²SCAN relaxation in a fixed cell, 6 runs (10 atoms, 784 k-points, spin-polarised): from 29 s (3 steps) to 51 s (4 steps) on 16 vCPUs (Intel Xeon), summing to 3.6 min."]}}